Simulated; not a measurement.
{"what": "Modifying a surface, as before an etch: added HCl, on bare rutile GeO₂(110)", "coverage": "4 HCl molecules in the cell, which is 3.7 per nm², or 2/3 for each (1×1) cell of the unreconstructed face", "series": "The coverage changes, through 1, 2, 3, 4, 6 and 9 in the cell.", "method": "Plane-wave PAW DFT in our DFT code, with a smooth cutoff centred on 570 eV, a Γ-centred 2×2 mesh, a dipole correction, and Gaussian smearing of 0.02 eV, extrapolated to zero. Slabs and gases were relaxed in r²SCAN+rVV10. RPBE, rev-vdW-DF2 and HSE06 are single points on the r²SCAN+rVV10 structures and lattice, and of those only rev-vdW-DF2 has dispersion. The cell keeps the untreated lattice, so a modified layer can be strained. Energies have no zero-point, thermal or spin–orbit terms, and none is a barrier. Each slab's energy had a search for lower electronic states, spin-polarised ones included (a lighter one in HSE06). Each gas is the lowest of a few shapes, in each functional's own lowest spin, which needn't be the measured ground state.", "starting_surface": "Ge₄₈O₉₆, over 107.1 Å². The slab was cut from the bulk crystal, with 4 trilayers, of which the lowest 2 are held. Its back is bare and relaxed. Binding on this face changes with the number of layers. On the bare slab, split water is bound about 0.1 eV (7%) more weakly than with five or six.", "search": "Basin hopping with short anneals, on the learned potentials PET-MAD-XS and PET-MAD-S (1.6), which have no spin, tried 9,026 structures, with the added atoms on the surface, in its bonds and beneath it. The lowest structures at a lower coverage (repeated at other sites) and with other added elements were also tried here, first on a learned potential. The surface's own atoms could move, but none was added or lost. A structure didn't count if a molecule had come off (but for a hydride that hydrogen bonds hold), if two like added atoms had bonded, if one lay among the held atoms, or if it stood over 6 Å above the starting top. DFT calculated 16 of them and relaxed 11, with PET-MAD-S choosing the optimiser's steps. The lowest in this cell needn't be the real surface's form, nor one that it can reach.", "known_errors": "This surface's values haven't been checked against measurements. On elemental metals, r²SCAN+rVV10 overbound 14 measured adatoms by a mean 12% of their bonds (0.41 eV), and RPBE erred by 5%. Against nine measured enthalpies of reactions among main-group gases, the bare electronic energies were off by a mean 2% (0.16 eV) in r²SCAN+rVV10, 8% in RPBE, 5% in rev-vdW-DF2 and 2% in HSE06. Against four of tungsten's fluorides, which also lack spin–orbit coupling, r²SCAN+rVV10 overbound by a mean 7% (0.9 eV). Removal energies haven't been checked against measurements, and aren't etch rates. They can jump by several eV between coverages, with how well the hole heals. Of about 1,600 whose remaining atoms another calculation also reached, a fifth were over 10% lower with the rest in its lowest known form. RPBE's removal energies can be far below the others'. In one test each on Si, TiN and HfO₂, relaxing the slabs in RPBE at its own volume raised them by 1, 5 and 19% (up to 0.65 eV), which closed under a fifth of that difference. A second search, twice as hard and from another seed, ended over 0.05 eV a cell above or below the first in 3 of 78 plain overlayers, and in 33 of 76 rebuilt layers. Those 33 differed by a median 3% of the mean reaction energy (0.04 eV), and four by over 10%. On the same structures and one k-point, VASP differed from our DFT code by a mean 0.7% in both 173 reaction energies (0.01 eV) and 100 removal energies (0.03 eV).", "lowest_structure_in_r²SCAN+rVV10": "The added atoms lie on the surface, and break none of its back bonds. Still whole: 0 of the 4 HCl.", "reaction_energies_eV (negative is downhill)": [{"reaction": "HCl(g) → HCl(surface, split or whole)", "mean_from_the_starting_surface": {"r²SCAN+rVV10": -1.62, "RPBE": -0.68, "rev-vdW-DF2": -1.37, "HSE06": -1.27}, "methods_on_its_sign": "they agree", "mean_from_3_to_4_in_the_cell": {"r²SCAN+rVV10": -1.1, "RPBE": -0.03, "rev-vdW-DF2": -0.87, "HSE06": -0.69}}], "taking_off_an_atom": {"about": "The energy to take one atom of the surface into the gas, alone or with ligands from within 5 Å. PET-MAD-S ranked up to 12 unlike atoms that have enough within that reach, mostly with only their own and the nearest others, and DFT relaxed what the easiest of those left behind. That had no further search, so each value is an upper bound on its reaction's energy in this cell. A lone atom was taken from a modified site. Bonds and moves are net changes, since a like atom can drop into the hole. Only these products were tried.", "from_this_surface": [{"leaves_as": "GeCl₄(g)", "its_unpaired_electrons_in_r²SCAN+rVV10": 0, "energy_eV": {"r²SCAN+rVV10": 5.13, "RPBE": 1.32, "rev-vdW-DF2": 4.16, "HSE06": 3.59}, "methods_on_the_sign": "they agree", "bonds_cut": {"Ge–O": 6, "Ge–Cl": 4}, "its_ligands": "It had none of its 4 ligands, and took 4 from other atoms.", "atoms_tried": 1, "largest_move_of_the_rest_Å": 1.24}, {"leaves_as": "H₂O(g)", "its_unpaired_electrons_in_r²SCAN+rVV10": 0, "energy_eV": {"r²SCAN+rVV10": 3.49, "RPBE": 2.19, "rev-vdW-DF2": 3.05, "HSE06": 3.03}, "methods_on_the_sign": "they agree", "bonds_cut": {"Ge–O": 2, "O–H": 1}, "its_ligands": "It had 1 of its 2 ligands, and took 1 from other atoms.", "atoms_tried": 4, "largest_move_of_the_rest_Å": 0.27}]}, "the_modified_layer": {"about": "All in r²SCAN+rVV10, as means over each group. For the surface's own atoms, two numbers are the values before and after the modification. Bonds are judged by distance. A back bond joins two of the starting surface's atoms, other than H and terminal groups, and counts as broken once it's 25% longer or another atom has gone into it. ICOHP (more negative for a stronger covalent bond, and not a bond energy) and the bond order ICOBI come from our DFT code's own, still provisional projection, and compare only between bonds of the same elements. Bader's charges are left out where their basins are in doubt. Löwdin's depend on the projection, and show only trends.", "added_atoms": [{"atoms": "4 Cl, bonded to 1 Ge", "height_over_those_Å": 2.24, "Bader_charge_e": -0.58, "Löwdin_charge_e": -0.3, "Cl–Ge": {"length_Å": 2.255, "ICOHP_eV": -5.48, "ICOBI": 0.68}}, {"atoms": "4 H, bonded to 1 O", "height_over_those_Å": 0.6, "Bader_charge_e": 0.64, "Löwdin_charge_e": 0.41, "H–O": {"length_Å": 0.988, "ICOHP_eV": -8.78, "ICOBI": 0.72}}], "lowest_and_highest_added_atom_over_the_starting_top_Å": [0.6, 1.02], "mean_distance_to_the_nearest_like_added_atom_Å": {"H": 3.31, "Cl": 3.28}, "the_surface's_atoms": [{"atoms": "4 Ge, bonded to 1 Cl of the added atoms", "rise_Å": 0.24, "Bader_charge_e": [2.53, 2.48], "change_of_Löwdin_charge_e": -0.16, "back_bonds_an_atom": {"before": 5.0, "kept": 5.0}, "kept_back_bonds": {"to": "O", "length_Å": [1.852, 1.907], "ICOHP_eV": [-6.25, -5.42], "ICOBI": [0.613, 0.509]}}, {"atoms": "4 O, bonded to 1 H of the added atoms", "rise_Å": 0.0, "Bader_charge_e": [-1.23, -1.25], "change_of_Löwdin_charge_e": 0.1, "back_bonds_an_atom": {"before": 2.0, "kept": 2.0}, "kept_back_bonds": {"to": "Ge", "length_Å": [1.787, 1.92], "ICOHP_eV": [-7.64, -5.26], "ICOBI": [0.73, 0.497]}}], "broken_back_bonds_in_the_cell": 0}, "levels_eV": {"about": "The edges are the highest filled and lowest empty levels on the mesh, from the vacuum over the top face. The whole slab's are often states of its untreated back, so the upper half's take only levels with a third or more of their weight above about the starting slab's middle, and can jump by 1 eV or more as a level crosses that share. They are a thin slab's, which may be surface states, and aren't the bulk's ionisation energy or electron affinity.", "edges": {"r²SCAN+rVV10": {"before": {"whole_slab": [-8.27, -5.98], "upper_half": [-8.28, -5.98]}, "after": {"whole_slab": [-7.75, -5.6], "upper_half": [-7.75, -4.94]}}, "HSE06": {"before": {"whole_slab": [-9.12, -5.65], "upper_half": [-9.13, -5.65]}, "after": {"whole_slab": [-8.4, -5.26], "upper_half": [-8.4, -4.58]}}}, "rise_of_the_vacuum_level_over_the_held_atoms'_potential": {"r²SCAN+rVV10": -0.26, "RPBE": -0.17, "rev-vdW-DF2": -0.26, "HSE06": -0.27}}, "other_structures": {"others_that_r²SCAN+rVV10_relaxed_to_within_0.01_to_0.2_eV_a_cell": 4}, "structure": {"about": "Relaxed in r²SCAN+rVV10, in Cartesian Å, and without its 102 deepest atoms.", "cell": [[10.619, 0.0, 0.0], [3.333, 10.083, 0.0], [0.0, 0.0, 31.0]], "added": ["Cl 4.89 7.58 14.95", "Cl 7.74 9.22 14.95", "Cl 11.38 4.18 14.95", "Cl 8.54 2.54 14.95", "H 1.88 2.33 14.53", "H 8.85 7.37 14.53", "H 3.78 9.43 14.52", "H 7.42 4.39 14.52"], "others": ["O 2.32 1.69 13.92", "O 9.30 6.73 13.92", "O 3.33 10.08 13.92", "O 6.98 5.04 13.92", "O 4.65 3.36 13.88", "O 11.62 8.40 13.88", "Ge 3.55 2.56 12.72", "Ge 10.52 7.60 12.72", "Ge 5.75 4.16 12.72", "Ge 12.73 9.21 12.72", "Ge 11.14 4.20 12.71", "Ge 7.50 9.25 12.71", "Ge 5.13 7.56 12.71", "Ge 8.78 2.52 12.71", "O 10.66 2.36 12.68", "O 7.01 7.40 12.68", "O 5.62 9.40 12.68", "O 9.26 4.36 12.68", "O 4.65 5.73 12.67", "O 8.30 0.69 12.67", "O 11.62 6.03 12.67", "O 4.64 0.99 12.67", "Ge 1.16 0.84 12.65", "Ge 8.14 5.88 12.65", "O 2.41 4.10 12.61", "O 9.38 9.14 12.61", "O 3.25 7.66 12.61", "O 6.89 2.62 12.61", "Ge 2.83 5.88 12.40", "Ge 6.47 0.84 12.40", "O 2.35 1.69 11.50", "O 9.33 6.73 11.50", "O 13.92 10.07 11.50", "O 6.94 5.03 11.50", "O 4.65 3.36 11.41", "O 11.62 8.40 11.41", "O 8.79 2.51 10.75", "O 5.14 7.55 10.75", "O 11.13 4.21 10.75", "O 7.49 9.25 10.75", "O 2.83 5.88 10.62", "O 6.47 0.84 10.62"]}, "run_times": ["r²SCAN+rVV10 relaxation of the starting surface in our DFT code, with other functionals' single points (144 atoms): 1,311 s on 16 vCPUs (Intel Xeon).", "r²SCAN+rVV10 relaxations of a gas in our DFT code, with other functionals' single points, 3 runs (2 to 5 atoms): 81 to 800 s each on 8 vCPUs (AMD EPYC).", "relaxations with the treatment undone, on the learned potential PET-MAD-S (1.6): 52 s on 16 vCPUs (Intel Xeon).", "HSE06 single points in our DFT code, from r²SCAN+rVV10's states, 2 runs (144 to 152 atoms): 51 to 119 s each on one H100.", "basin hopping on the learned potentials PET-MAD-XS and PET-MAD-S (1.6), 2 runs (152 atoms): 3,863 to 7,897 s each on 16 vCPUs (AMD EPYC).", "r²SCAN+rVV10 relaxations of a coverage's candidates in our DFT code, with other functionals' single points (152 atoms): 2,033 s on 16 vCPUs (AMD EPYC).", "relaxations with a learned potential, and not DFT, 2 runs (152 atoms): 2 s each on one shared H100.", "r²SCAN+rVV10 relaxations of the surfaces that products leave behind, in our DFT code, with other functionals' single points (147 atoms): 2,003 s on 16 vCPUs (Intel Xeon 6975P-C)."]}